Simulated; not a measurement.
{"formula": "RbMn2Ti2O7", "space_group": "Imm2", "property": "Bader charges", "method": {"name": "r²SCAN+U (U = 1.7 eV on Mn and 1.4 eV on Ti), with Bader's analysis of the density", "program": "our DFT code", "known_error": "In our tests on over 100 crystals, our DFT code's and VASP's mean charges of an element differed by 0.01 e in the median, and by about 0.3 e at most, in perchlorates, where our DFT code's match a calculation with all the electrons."}, "notes": ["Sites are numbered by element in the order of the structure's list, and are given only where an element's atoms differ by 0.05 e or more.", "A Bader charge is not an oxidation state: in a salt it's usually smaller, and in an alloy it also counts how the atoms share the space.", "Our own script averages the atoms' charges, and gives any maximum of the density on a bond between two like atoms of a non-metal or metalloid to those atoms.", "Electrons between the atoms, as in an electride, count as an atom's unless the density has a maximum there.", "The remaining notes are on the crystal's structure and ground state.", "r²SCAN+U can choose the wrong magnetic order, or give one to a crystal that really has none."], "caution": "The crystal's structure or ground state is in some doubt; see the notes after the results.", "values": {"mean_charges_e": {"Rb": 0.86, "Mn": 1.65, "Ti": 2.31, "O": -1.25}, "charges_of_unlike_sites_e": {"O1": -1.24, "O2": -1.27, "O3": -1.32, "O4": -1.17}, "mean_basin_volumes_Å3": {"Rb": 22.9, "Mn": 9.2, "Ti": 7.7, "O": 14.4}}, "structure": {"cell": {"a": 3.895, "b": 16.184, "c": 4.995}, "sites": [["Rb", "2a", 0, 0, 0], ["Mn", "4d", 0, 0.2526, 0.4443], ["Ti", "4d", 0, 0.3867, 0.0107], ["O", "2b", 0, 0.5, 0.9425], ["O", "4d", 0, 0.1285, 0.4383], ["O", "4d", 0, 0.2669, 0.8892], ["O", "4d", 0, 0.3733, 0.3595]], "relaxed_in": "r²SCAN+U (U = 1.7 eV on Mn and 1.4 eV on Ti)", "starting_structure": "a calculated one from the Alexandria database"}, "ground_state": {"method": "r²SCAN+U", "program": "our DFT code", "energy_above_hull_meV_per_atom": 69, "magnetic_order": "antiferromagnetic", "kind_of_order_is_decided_in_this_method": false}, "notes_on_the_results": {"notes": ["The remaining notes are on the crystal's structure and ground state.", "In its magnetic order, a distortion shifts atoms by up to 0.02 Å, which is averaged out in the structure that is given.", "The ground state's Fermi level lies about 0.9 eV above a gap of about 0.9 eV, with 2 electrons between them for every 24 atoms, and about 0.5 eV below a gap of about 0.6 eV, with 2 holes between them for every 24 atoms.", "The crystal comes out as a metal with its U, which suits insulators: a U favours moments, and an order of charges or orbitals that would open a gap can be missed."]}, "run_times": {"this_property": ["Our DFT code, r²SCAN+U single point with Bader charges (24 atoms, 400 k-points, spin-polarised): 5.0 min on 16 vCPUs (Intel Xeon)."]}}